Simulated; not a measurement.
{"property": "XPS core-level shifts at a defect", "host": "monoclinic ZrO₂", "formula": "ZrO2", "space_group": "P2_1/c", "defect": "N on a site of O next to an interstitial H", "symbol": "N_O–H_i(+2)", "charge": 2, "series": ["Core-level shifts of N in monoclinic ZrO₂", "Core-level shifts of the host's atoms around a guest on a site of O next to an interstitial H in monoclinic ZrO₂"], "method": "Every value is calculated by DFT, and not measured, in the plane-wave PAW program VASP 6.6.1. The cell has 144 sites, on a lattice from r²SCAN in our DFT code, with one mean-value k-point, a cutoff of 410 eV and the PAW files H, N, O and Zr_sv. The start is the lowest state of this charge in an earlier search of many sites, shapes and spins, in r²SCAN and HSE06. Its relaxation is in the meta-GGA r²SCAN, as a closed shell. That state's bonds, charges and core levels are used to choose at most three atoms, within 5.5 Å of the defect. On that structure, r²SCAN, the screened hybrid HSE06 and the GGA PBEsol give each one's binding energy as the difference of two total energies (ΔSCF), without and with a whole core hole. Its electron leaves the cell, the valence electrons relax, and the atoms and the other core electrons are held. The hole has no spin, and there is no spin–orbit coupling. Such an energy holds a constant of the PAW file, so only its shift is given, from a reference in the same supercell. Our own code aligns each cell with the perfect one by its far atoms' core levels, and takes out the potential of a charged defect's images, as Kumagai and Oba's point charges (Phys. Rev. B 89, 195205) in the crystal's calculated static permittivity. Bader charges are from critic2, with the smooth valence density summed in the whole density's basins, so they can differ from all-electron ones. The warm-ups start from neutral atoms' density, which in a charged cell draws a harmless warning from VASP's mixer (BRMIX).", "definitions": "A positive shift is to a higher binding energy. It's that between two peaks of one sample, with one Fermi level, in the limit of few defects. A defect that moves the Fermi level also moves all the peaks together, which isn't counted. A charged defect's own potential is counted, with no screening by free carriers or by a nearby defect of the other sign. The initial-state part is from the Kohn–Sham core level in the ground state, and the screening part is the rest, which is negative where the electrons screen the hole better than at the reference. The final state is the one that an SCF with a closed shell reached, and there are no satellites, widths or intensities. Few atoms lie beside a dilute defect, so a shift doesn't show that its peak could be seen. A small v is a vacancy.", "lab_check": "This method missed its lab check, whose mark was a mean miss of 25%. On 36 shifts of a host's atom with one or two known bonds changed, r²SCAN's mean miss was 0.63 eV, or 56% of the measured shifts' mean size (59% in HSE06 and 52% in PBEsol). Of the 34 that were measured at 0.3 eV or more, it gave 33 the right sign and 1 almost no shift, but it gave the smaller shift of Si–H in silicon the wrong sign. All are lines of O, C, Si, Ge or As, so no metal's line was checked, and none was measured at a lone defect in a bulk crystal. They are of the same bond at a surface, at an interface or in a film, where its strain, screening and charge differ. Our shift was too large in 13 of the 14 where our defect was charged (mostly O–H), and too small in 15 of the 22 where it was neutral. On 6 shifts between two forms of a guest, mostly in heavily doped or implanted samples, r²SCAN's mean miss was 2.55 eV (89%), with every sign right. Most of that miss is from two shifts in SiO₂ between forms of opposite charge, which it made about 2.5 times too large.", "known_error": "In our tests in r²SCAN, a cell about twice as large moved 35 shifts at 16 charged defects by a mean 0.02 eV (1.5% of their mean size) and at most 0.08, and 12 shifts at 6 neutral ones by a mean 0.04 eV (6%) and at most 0.15, at a deep defect in silicon. A cutoff of 600 eV with harder PAW files for the light elements moved 20 shifts by a mean 0.01 eV (0.7%). Like atoms' core levels in the perfect cells differ by up to 0.04 eV, and mostly by under 0.01, so a shift of under 0.1 eV means little. Searching 61 defects again, with three times the random moves, found a lower state at 7 of their 183 stable charges (4%).", "notes": ["H has no core level."], "lines": [{"line": "N 1s", "atom": "N1", "which": "the defect's own N", "neighbours_in_r²SCAN": "1 H at 1.02 Å, 1 O at 1.48 Å and 2 Zr at 2.18 to 2.30 Å", "Bader_charge_in_r²SCAN_e": -0.84, "against": "the line of N_O(-1) in the same crystal", "shift_eV": {"r²SCAN": 4.51, "HSE06": 4.58, "PBEsol": 4.2}, "agreement_between_methods": "The three methods agree on the sign. They span 0.38 eV, or 9% of their mean size.", "parts_in_r²SCAN_eV": {"initial_state": 3.66, "screening": 0.85}, "alignment_and_images_included_in_r²SCAN_eV": 0.49, "reference_sites_in_r²SCAN": [{"neighbours": "4 Zr at 2.11 to 2.19 Å and 4 O at 2.59 to 2.72 Å", "Bader_charge_e": -1.68}]}, {"line": "Zr 3d", "atom": "Zr7", "which": "the Zr whose bonds the defect changes most, or one of several such, which is on or near a site of its own, 2.3 Å from the nearest part of the defect", "neighbours_in_r²SCAN": "6 O at 2.10 to 2.23 Å and 1 N at 2.30 Å", "Bader_charge_in_r²SCAN_e": 2.63, "against": "the line of Zr in the perfect crystal", "shift_eV": {"r²SCAN": 0.29, "HSE06": 0.3, "PBEsol": 0.28}, "agreement_between_methods": "The three methods agree on the sign. They span 0.02 eV, or 7% of their mean size.", "parts_in_r²SCAN_eV": {"initial_state": 0.32, "screening": -0.03}, "alignment_and_images_included_in_r²SCAN_eV": 0.33, "reference_sites_in_r²SCAN": [{"neighbours": "7 O at 2.05 to 2.27 Å", "Bader_charge_e": 2.66}]}, {"line": "O 1s", "atom": "O3", "which": "the O whose bonds the defect changes most, or one of several such, which is on or near a site of its own, 1.5 Å from the nearest part of the defect", "neighbours_in_r²SCAN": "1 N at 1.48 Å and 3 Zr at 2.23 to 2.28 Å", "Bader_charge_in_r²SCAN_e": -0.91, "against": "the line of O on the same kind of site in the perfect crystal", "shift_eV": {"r²SCAN": 2.85, "HSE06": 2.94, "PBEsol": 2.78}, "shift_from_the_mean_line_of_all_its_sites_eV": {"r²SCAN": 2.63, "HSE06": 2.69, "PBEsol": 2.56}, "agreement_between_methods": "The three methods agree on the sign. They span 0.16 eV, or 6% of their mean size.", "parts_in_r²SCAN_eV": {"initial_state": 2.63, "screening": 0.22}, "alignment_and_images_included_in_r²SCAN_eV": 0.33, "reference_sites_in_r²SCAN": [{"share": 0.5, "neighbours": "4 Zr at 2.15 to 2.27 Å", "Bader_charge_e": -1.36, "shift_from_the_mean_eV": 0.22}, {"is_this_atom's": true, "share": 0.5, "neighbours": "3 Zr at 2.05 to 2.16 Å", "Bader_charge_e": -1.3, "shift_from_the_mean_eV": -0.22}]}], "structure_in_r²SCAN": {"shape": "One N lies 0.96 Å from a 3-fold site of O, with 1 H at 1.02 Å, 1 O at 1.48 Å and 2 Zr at 2.18 to 2.30 Å. One H lies between the sites, with 1 N at 1.02 Å and 3 O at 1.98 to 2.22 Å. Those two atoms are 1.02 Å apart. The site of O that holds N is of kind 2 of 2, which has 3 Zr at 2.05 to 2.16 Å in the perfect crystal.", "largest_force_eV_per_Å": 0.03, "triplet_above_the_closed_shell_at_this_structure_and_k_point_eV": 3.8, "nearest_and_most_shifted_atoms": {"columns": "atom, x, y and z (Å from the defect's middle), Bader charge (e), and initial-state shift (eV; N 1s, O 1s and Zr 3d) from its own site in the perfect crystal, or for one of the defect's own atoms from its reference", "rows": ["N1 -0.283 0.425 0.041 -0.84 +3.66", "H2 0.283 -0.424 -0.041 +0.41 –", "O3 -0.179 1.033 -1.303 -0.91 +2.63", "O4 -0.960 -2.151 0.000 -1.30 +0.23", "Zr5 0.940 2.215 0.290 +2.60 +0.27", "O6 1.910 -1.641 -0.937 -1.36 +0.40", "Zr7 -2.246 -0.617 0.625 +2.63 +0.32", "O8 1.437 -1.669 1.674 -1.36 +0.39", "O9 2.366 0.938 -0.762 -1.36 +0.38", "Zr10 1.327 -0.202 -2.410 +2.66 +0.52", "O11 -2.833 0.916 -0.710 -1.33 +0.37", "O12 -0.885 3.113 -0.003 -1.30 +0.43", "O13 1.791 1.001 1.900 -1.37 +0.62", "O14 -0.418 -1.301 -2.669 -1.29 +0.27", "Zr15 0.803 -3.221 0.286 +2.66 +0.28", "Zr16 3.056 -0.574 0.685 +2.66 +0.42", "O17 -1.294 -1.146 2.476 -1.31 +0.47", "Zr18 -1.751 2.500 -1.908 +2.66 +0.48", "O19 1.922 3.595 -0.964 -1.35 +0.54", "O20 -3.231 3.599 -0.933 -1.34 +0.47", "O21 1.076 -1.638 4.339 -1.34 +0.52"]}, "references": {"N_O(-1)": "One N lies on a 4-fold site of O, with 4 Zr at 2.11 to 2.19 Å and 4 O at 2.59 to 2.72 Å. The site of O that holds N is of kind 1 of 2, which has 4 Zr at 2.15 to 2.27 Å in the perfect crystal."}, "primitive_cell_Å": ["5.1534 0.0000 -0.0098", "0.0000 5.2249 0.0000", "-0.8617 0.0000 5.2606"], "supercell_matrix": [[-1, -2, -1], [1, -2, 1], [-2, 1, 1]], "nearest_image_Å": 12.5}, "run_times": ["r²SCAN relaxation in VASP, with core levels and a triplet's single point, 2 runs (144 to 145 atoms): 720 to 845 s each on 16 vCPUs (AMD EPYC, Intel Xeon).", "r²SCAN relaxation of the perfect cell in VASP, with core levels and Bader charges (144 atoms): 405 s on 16 vCPUs (AMD EPYC).", "r²SCAN single point in VASP, and its Bader charges in critic2, 3 runs (144 to 145 atoms): 221 to 312 s each on 16 vCPUs (AMD EPYC, Intel Xeon).", "r²SCAN single points without a core hole and with each, in VASP, from a semilocal warm-up, 4 runs (144 to 145 atoms): 501 to 616 s each on 16 vCPUs (AMD EPYC, Intel Xeon).", "HSE06 single point without a core hole, in VASP, from a semilocal warm-up, 3 runs (144 to 145 atoms): 977 to 1,479 s each on 16 vCPUs (AMD EPYC).", "HSE06 single point with a core hole, in VASP, from a semilocal warm-up, 7 runs (144 to 145 atoms): 754 to 1,271 s each on 16 vCPUs (AMD EPYC, Intel Xeon).", "PBEsol single points without a core hole and with each, in VASP, from a semilocal warm-up, 4 runs (144 to 145 atoms): 239 to 523 s each on 16 vCPUs (AMD EPYC).", "PBEsol single point without a core hole, in VASP, from a semilocal warm-up (144 atoms): 140 s on 16 vCPUs (AMD EPYC)."]}